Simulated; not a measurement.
{"formula": "InGaIrO6", "space_group": "P-31c", "property": "lattice thermal conductivity", "of": {"temperature_K": 300}, "method": {"name": "the phonons' Boltzmann equation with three-phonon, four-phonon and isotope scattering but none by spins, and wave-like tunnelling between branches, on forces from r²SCAN", "program": "The DFT code, phono3py 4.13 and FourPhonon 1.3, with our own scripts for the force constants", "known_error": "In our test of r²SCAN near 300 K on 44 crystals that are bonded in three dimensions, it lay typically 13% above single crystals' measured values and 50% above polycrystals', and one in ten was off by a factor of 2. None of those was a metal or a magnet, or held hydrogen."}, "notes": ["The conductivity is a mean over directions, for the perfect lattice as it is at 0 K, whether or not that survives to this temperature.", "The force constants were fitted to the forces in 40 randomly displaced supercells, with Born charges found by perturbation theory with PBEsol+U, on the crystal as relaxed in that, with a U of 2.5 eV on Ir.", "The strongest bonds set the cubic forces' share, which says little of a loosely held atom.", "The carriers' medians are weighted by the heat that each mode carries, and that of the free path needn't be the product of the other two. These medians follow whichever modes still carry the heat, so more scattering can raise them.", "Branches are counted from the lowest at each wavevector.", "The phonons' mesh has 405 wavevectors, and a listed mode's share of the heat is that of all its equivalent wavevectors together. The modes nearest Γ also stand for the longer waves that the mesh misses, so their shares, and those of the lowest frequencies, depend on the mesh.", "Tunnelling between branches is in the conductivity, and is left out of the shares of the heat and of the medians.", "The crystal is taken as perfectly ordered, and any mixing of its elements on one kind of site, as in a solid solution, would usually lower the conductivity, and greatly if their masses differ widely.", "The heat capacity and the diffusivity too are the vibrations' alone.", "Wavevectors q are in the reciprocal axes of the conventional cell.", "The values leave out spin–orbit coupling.", "The remaining notes are on the crystal's structure and ground state.", "The magnetic orders were compared without spin–orbit coupling, which is strong on Ir, and can change which is lowest.", "r²SCAN can choose the wrong magnetic order, or give one to a crystal that really has none."], "caution": "The crystal's structure or ground state is in some doubt; see the notes after the results.", "structure": {"cell": {"a": 5.084, "c": 9.082}, "sites": [["In", "2b", 0, 0, 0], ["Ga", "2c", "1/3", "2/3", 0.25], ["Ir", "2d", "2/3", "1/3", 0.25], ["O", "12i", 0.0061, 0.359, 0.6349]], "relaxed_in": "r²SCAN", "starting_structure": "a calculated one from the Alexandria database"}, "values": {"conductivity_W_per_m_K": 10, "conductivity_by_axis_W_per_m_K": {"a": 11, "b": 11, "c": 9.1}, "isotopically_pure_conductivity_W_per_m_K": 10, "conductivity_in_100_nm_grains_W_per_m_K": 5.8, "conductivity_by_axis_within_one_100_nm_grain_W_per_m_K": {"a": 6.1, "b": 6.1, "c": 5.2}, "frequency_below_which_heat_is_carried_in_100_nm_grains_cm-1": {"50%": 81, "90%": 174}, "percent_of_heat_by_the_lowest_three_branches_in_100_nm_grains": 61, "lattice_thermal_diffusivity_mm2_per_s": 3.7, "isochoric_heat_capacity_MJ_per_m3_K": 2.74, "heat_carriers": {"median_free_path_nm": 62, "median_speed_km_per_s": 2.8, "median_lifetime_ps": 22, "percent_of_heat_capacity_that_carries_half_the_heat": 0.89}, "frequency_below_which_heat_is_carried_cm-1": {"50%": 64, "90%": 130}, "percent_of_heat_by_frequency_cm-1": {"0 to 40": 19, "40 to 60": 25, "60 to 80": 22, "80 to 100": 16, "100 to 120": 7, "120 to 140": 3, "140 to 160": 2, "160 to 180": 1, "180 to 200": 1, "over 200": 5}, "percent_of_heat_by_branch": {"1": 25, "2": 19, "3": 30, "4": 5, "5": 9, "6": 2, "7 to 54": 11}, "modes_that_carry_the_most_heat": [{"branch": 3, "at": "q = (1/9, 0, 0)", "equivalent_wavevectors": 6, "frequency_cm-1": 53, "speed_km_per_s": 6.2, "lifetime_ps": 51, "percent_of_heat": 10.8}, {"branch": 1, "at": "q = (1/9, 0, 1/5)", "equivalent_wavevectors": 12, "frequency_cm-1": 32, "speed_km_per_s": 2.8, "lifetime_ps": 94, "percent_of_heat": 6.8}, {"branch": 3, "at": "q = (1/9, 0, 1/5)", "equivalent_wavevectors": 12, "frequency_cm-1": 66, "speed_km_per_s": 5.6, "lifetime_ps": 22, "percent_of_heat": 6.4}, {"branch": 3, "at": "q = (0, 0, 1/5)", "equivalent_wavevectors": 2, "frequency_cm-1": 37, "speed_km_per_s": 4.9, "lifetime_ps": 98, "percent_of_heat": 4.2}, {"branch": 2, "at": "q = (1/9, 0, 1/5)", "equivalent_wavevectors": 12, "frequency_cm-1": 36, "speed_km_per_s": 3.1, "lifetime_ps": 31, "percent_of_heat": 2.8}, {"branch": 1, "at": "q = (1/9, 0, 2/5)", "equivalent_wavevectors": 12, "frequency_cm-1": 48, "speed_km_per_s": 2.7, "lifetime_ps": 43, "percent_of_heat": 2.3}, {"branch": 2, "at": "q = (1/9, 0, 0)", "equivalent_wavevectors": 6, "frequency_cm-1": 28, "speed_km_per_s": 3.3, "lifetime_ps": 37, "percent_of_heat": 2.3}, {"branch": 1, "at": "q = (1/9, 0, 0)", "equivalent_wavevectors": 6, "frequency_cm-1": 26, "speed_km_per_s": 3.1, "lifetime_ps": 40, "percent_of_heat": 2.2}], "heat_capacity_weighted_anharmonic_linewidth_percent_of_frequency": 1.3, "cubic_forces_at_classical_thermal_displacements_percent_of_harmonic": 14, "four_phonon_percent_of_heat_carrying_phonons_scattering": 4, "tunnelling_percent_of_conductivity": 3}, "ground_state": {"method": "r²SCAN", "program": "dft", "energy_above_hull_meV_per_atom": 49, "magnetic_order": "antiferromagnetic", "kind_of_order_is_decided_in_this_method": false}, "notes_on_the_results": {"notes": ["The forces are those of the antiferromagnetic state that was calculated, at 0 K. Its spins then have less symmetry than the crystal, so the fit averages the force constants over their domains, and misses the harmonic forces by 1.6%. Heat that the spins carry is left out, and so is their scattering of phonons. That scattering would lower the lattice's part, above all where the spins are disordered. In our test at 300 K, MnF₂, MnO and MnTe, and NiO and Fe₂O₃ with a U, came out at 0.7 to 1.4 times their measured conductivities, but Cr₂O₃ at 3.4 times.", "The conductivity would be 4% higher without four-phonon scattering, and 1% higher in the relaxation-time approximation.", "Our own correction for the longest sound waves, which phono3py's mesh samples poorly, gives 15% of the conductivity.", "The grains' walls are taken to scatter every phonon. The conductivity in grains includes 0.27 W/(m K) of tunnelling, which was calculated again with the walls' scattering added to the modes' widths. The values by axis within one grain include tunnelling.", "By the fitted force constants, the lowest optical mode at Γ is 95 cm⁻¹, moving the atoms mostly perpendicular to c, with 55% of its kinetic energy on Ir, 23% on Ga and 22% on O; and the lowest mode of the waves that double the cell, at A, is 57 cm⁻¹, moving the atoms mostly perpendicular to c, with 43% of its kinetic energy on Ir, 21% on In, 20% on O and 16% on Ga. A mode can be low because its atoms are heavy, so these shares needn't show which atom is held most loosely.", "A separate calculation of its harmonic spectrum, by frozen waves, found no imaginary mode at its own wavevectors.", "The remaining notes are on the crystal's structure and ground state.", "The magnetic order is undecided, since the states that were compared may fill their orbitals differently.", "Without a U, the gap in r²SCAN of a compound with moments on an open d shell can be several times too narrow."]}, "run_times": {"this_property": ["Drawing of randomly displaced supercells: 3 s on 4 vCPUs (AMD EPYC).", "r²SCAN single point, 44 runs (spin-polarised): from 35 s (144 atoms, 4 k-points) to 2.8 min (180 atoms, 9 k-points) on 16 vCPUs (AMD EPYC), summing to 50 min.", "PBEsol+U single point, 6 runs (36 atoms, 24 k-points, spin-polarised): 17 to 40 s each on 4 vCPUs (AMD EPYC), summing to 3.3 min.", "PBEsol+U single point, 2 runs (36 atoms, spin-polarised): 18 s (90 k-points) and 23 s (128 k-points) on 16 vCPUs (AMD EPYC).", "PBEsol+U search for the lowest filling of the orbitals (36 atoms, 12 k-points, spin-polarised, light settings): 15 s on 4 vCPUs (AMD EPYC).", "PBEsol+U relaxation (36 atoms, 54 k-points, spin-polarised, 6 steps): 34 s on 16 vCPUs (AMD EPYC).", "PBEsol+U single point with band energies, 3 runs (36 atoms, 90 k-points, spin-polarised): from 29 s (bands at 8 k-points) to 81 s (bands at 113 k-points) on 16 vCPUs (AMD EPYC), summing to 2.5 min.", "PBEsol+U DFPT permittivity and Born charges with their ground state (36 atoms, 90 k-points, further k-points of its own for the field's response, spin-polarised): 13 min on 16 vCPUs (AMD EPYC).", "phono3py and FourPhonon, phonon Boltzmann transport with three-phonon scattering and randomly sampled four-phonon processes, after a fit of force constants to given forces (18 atoms, 405 three-phonon q-points): 3.6 min on 16 vCPUs (AMD EPYC).", "Together these used 19 vCPU-hours."]}}